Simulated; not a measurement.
{"formula": "LaIr4Zn8", "space_group": "I4/mmm", "property": "electric field gradients and quadrupole couplings", "method": {"name": "r²SCAN", "program": "dft", "known_error": "These runs use's own PAW data, which differ from the ground state's."}, "notes": ["The gradients are for atoms at rest. Vzz is the tensor's principal value of largest size. A coupling is the size of eQVzz/h, for the isotope's tabulated quadrupole moment Q (Stone, IAEA, INDC(NDS)-0833, 2021). A site's number counts its element's sites in the structure's order.", "Spin–orbit coupling is left out, which can move the gradients at and beside Ir. In our tests it moved some heavy elements' by next to nothing, and Bi's in Bi₂Se₃ by over half."], "caution": "Some of these results are doubtful; see the notes after them.", "structure": {"cell": {"a": 8.589, "c": 5.581}, "sites": [["La", "2a", 0, 0, 0], ["Ir", "8f", 0.25, 0.25, 0.25], ["Zn", "8i", 0.3426, 0, 0], ["Zn", "8j", 0.2694, 0.5, 0]], "relaxed_in": "r²SCAN", "starting_structure": "a calculated one from the Alexandria database"}, "values": {"sites": {"La": {"Vzz_1e21_V_per_m2": 10.3, "asymmetry": 0.0, "isotope": "139La", "quadrupole_coupling_size_MHz": 51.1, "highest_NQR_line_MHz": 10.9}, "Ir": {"Vzz_1e21_V_per_m2": -29.3, "asymmetry": 0.26, "Vzz_axis": "towards a neighbouring Ir", "isotope": "191Ir", "quadrupole_coupling_size_MHz": 578, "highest_NQR_line_MHz": 292}, "Zn1": {"Vzz_1e21_V_per_m2": -8.37, "asymmetry": 0.95, "isotope": "67Zn", "quadrupole_coupling_size_MHz": 24.7, "highest_NQR_line_MHz": 6.58}, "Zn2": {"Vzz_1e21_V_per_m2": 9.16, "asymmetry": 0.95, "isotope": "67Zn", "quadrupole_coupling_size_MHz": 27.0, "highest_NQR_line_MHz": 7.2}}}, "ground_state": {"method": "r²SCAN", "program": "dft", "energy_above_hull_meV_per_atom": 46, "magnetic_order": "none"}, "notes_on_the_results": {"notes": ["By Löwdin's projections in the DFT code, Ir's d orbitals hold 8.47 electrons, and dxy + dx²−y² − (dxz + dyz)/2 − dz² is +0.10, with z along the axis of Vzz. These counts move charge from anions to cations, so they compare only between sites with like neighbours, and to about 0.03 electron. A positive imbalance makes Vzz more positive, but uneven p orbitals, which aren't counted, often outweigh it.", "The gradient at Ir is less sure than the known error says.", "At La, Zn1 and Zn2, a coarser mesh of k-points may change the gradient by up to a quarter, or by 0.04 × 10²¹ V/m² where it is small.", "Where the asymmetry is near 1, Vzz's sign and axis say little."]}, "run_times": {"this_property": ["r²SCAN single point with electric field gradients (13 atoms, 1,215 k-points): 92 s on 4 vCPUs (Intel Xeon).", "r²SCAN single point with electric field gradients on a coarser k-mesh as a check (13 atoms, 500 k-points): 23 s on 4 vCPUs (Intel Xeon).", "r²SCAN single point (13 atoms, 500 k-points): 42 s on 4 vCPUs (AMD EPYC).", "Together these used 10 vCPU-minutes."]}}